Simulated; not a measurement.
{"formula": "KSbF6", "space_group": "Ia-3", "property": "Bader charges", "method": {"name": "r²SCAN, with Bader's analysis of the density", "program": "our DFT code", "known_error": "In our tests on over 100 crystals, our DFT code's and VASP's mean charges of an element differed by 0.01 e in the median, and by about 0.3 e at most, in perchlorates, where our DFT code's match a calculation with all the electrons."}, "notes": ["A Bader charge is not an oxidation state: in a salt it's usually smaller, and in an alloy it also counts how the atoms share the space.", "Our own script averages the atoms' charges, and gives any maximum of the density on a bond between two like atoms of a non-metal or metalloid to those atoms.", "The values leave out spin–orbit coupling.", "The remaining notes are on the crystal's structure and ground state.", "The gap of a halide in r²SCAN is typically 25 to 35% too narrow, by our tests."], "structure": {"cell": {"a": 10.147}, "sites": [["K", "8a", 0, 0, 0], ["Sb", "8b", 0.25, 0.25, 0.25], ["F", "48e", 0.109, 0.1426, 0.3088]], "relaxed_in": "r²SCAN", "starting_structure": "a calculated one from the Materials Project"}, "values": {"mean_charges_e": {"K": 0.94, "Sb": 3.41, "F": -0.73}, "mean_basin_volumes_Å3": {"K": 20.8, "Sb": 8.1, "F": 16.6}}, "ground_state": {"method": "r²SCAN", "program": "our DFT code", "energy_above_hull_meV_per_atom": 0, "magnetic_order": "none"}, "run_times": {"this_property": ["Our DFT code, r²SCAN single point with Bader charges (32 atoms, 5×5×5 k-mesh): 13 s on 16 vCPUs (AMD EPYC)."]}}